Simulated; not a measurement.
{"property": "hyperfine couplings of a paramagnetic defect, as ESR and ENDOR would see them", "host": "α-quartz SiO₂", "formula": "SiO2", "defect": "Mg on a site of Si next to an interstitial Na", "symbol": "Mg_Si–Na_i", "charge": 0, "spin_S": "1/2", "method": "Every coupling is calculated by DFT, and not measured, in the plane-wave PAW program VASP 6.6.1 (a patched build), with the tensors as in Szász, Hornos, Marsman and Gali (Phys. Rev. B 88, 075202). Each is under its method's name: the screened hybrid HSE06; DD-PBE0, an unscreened hybrid with a share of 1/ε∞ = 0.417 of exact exchange (with ε∞ from r²SCAN in our DFT code); the meta-GGA r²SCAN; or the GGA PBEsol. With less exact exchange a trapped carrier tends to spread further. The cell has 144 sites, on r²SCAN's lattice from our DFT code, with the Γ point alone, a cutoff of 405 eV and the PAW files Mg_pv, Na_pv, O and Si_GW. The starting structure and the spin came from an earlier search over sites, shapes and spins, in r²SCAN and HSE06 in our DFT code. HSE06 relaxed it at that spin, aiming at forces under 0.05 eV/Å. Each method was then made self-consistent at that one structure and spin, from HSE06's orbitals. The contact term includes VASP's perturbative term for the core's polarisation at O, which VASP finds with a GGA's potential in every method. It leaves out the frozen core's polarisation at Mg, Na and Si. The calculation is scalar-relativistic, with no spin–orbit coupling, and so has no g shift and no orbital term. It has no vibrations either. Nuclear spins, moments and abundances are from EasySpin's table, after Stone (IAEA INDC(NDS)-0658 and 0650).", "lab_check": "For nuclei other than transition-metal guests' own, the method passed its check against 73 measured couplings of 45 centres: HSE06's median error in a coupling's size was 7%, with 65 within 30%. DD-PBE0's was 7%, r²SCAN's 10% and PBEsol's 19%. HSE06's median error in 16 measured quadrupole couplings' sizes was 8%, and 58 of 71 centres had the point group of their source's model. Signs weren't checked, and many of the measured values were read from abstracts or from others' tables. Another 8 measured centres have no finished calculation.", "known_error": "In tests in HSE06 on a few centres, the largest coupling of the atom with the most spin changed by up to 7% in a cell twice as large (5 centres, in SiC, AlN, Si₃N₄ and HfO₂), by up to 3% with a higher cutoff and finer grids (9 centres), and by under 1% when relaxed further (10). In the first two of those tests, weaker couplings changed by up to 11% and 6%. All of those were at the Γ point. For five more centres in smaller cells of InGaZnO₄, In₂O₃ and ZnO, three of them at a mean-value point, the higher cutoff and finer grids changed none by over 4%. In narrower gaps the spin reaches further, and the errors are larger: for Se⁺ in Si, in PBEsol, 512 sites on a mesh changed the nearest Si's coupling by about 20%, and a weaker one by over a factor of two. Each PAW file was tested on a few small radicals or free ions, against all-electron X2C in PySCF in the same functional, with the coupling's operator by our own code. Each isotope below has VASP's error in a for the worst test with s-like spin, and for the worst with pure p or d spin, whose a comes from polarisation alone, where there was such a test. Those errors are percentages of the all-electron HSE06 value, and a positive one lies on the side away from zero. With p or d spin, much of r²SCAN's and PBEsol's difference from HSE06 in a is this error in the core's treatment, so b and the atoms' spins compare the functionals more fairly. The field gradients weren't tested in that way. Quadrupole couplings of B, Zn, Ga, Ge and In may be somewhat off. Searching 61 defects again, with three times the random moves, found a lower state at 7 of their 183 stable charges (4%).", "definitions": "Couplings are for H = S·A·I, with the state's whole spin S, and include the sign of the isotope's magnetic moment. The isotropic part a is the contact term. The axial part b is half of the dipolar principal value of largest size, so an axial tensor has a + 2b along its axis and a − b across it. At g = 2, 28.0 MHz splits a line by 1 mT. Vzz is the electric field gradient's principal value of largest size, and η is |Vxx − Vyy|/|Vzz|. In the methods other than HSE06, b and Vzz are from the principal values whose axes lie nearest to HSE06's. An atom's spin is the net spin, in electrons, of all the space that is nearer to it than to any other atom, so a vacancy's is shared among its neighbours. The parts by angular momentum are those within its PAW sphere, which misses much of a diffuse orbital and can take in some of a neighbour's. Places are in Å from the defect's middle. They and the axes are in the Cartesian frame of the primitive cell below. A small v is a vacancy.", "structure_in_HSE06": {"in_words": "One Na lies between the sites, with 6 O at 2.19 to 2.46 Å, 1 Mg at 2.74 Å and 1 Si at 2.82 Å. One Mg lies 0.46 Å from a 4-fold site of Si, with 4 O at 1.82 to 1.97 Å. Those two atoms are 2.74 Å apart.", "atoms_as_element_x_y_z_spin": ["Na 0.66 -0.73 0.96 0.00", "Mg -0.66 0.73 -0.96 -0.01", "O -1.47 1.58 -2.35 0.00", "O -1.28 -0.77 -0.05 0.00", "O 0.20 1.61 0.52 0.43", "O 1.27 0.38 -1.16 0.52", "O 2.55 -0.04 1.87 0.00"]}, "spin_on_all_atoms_by_element": {"HSE06": {"Mg": -0.01, "Na": 0.0, "O": 1.01, "Si": 0.0}, "DD-PBE0": {"Mg": -0.01, "Na": 0.0, "O": 1.01, "Si": 0.0}, "r²SCAN": {"Mg": -0.01, "Na": 0.0, "O": 1.01, "Si": 0.0}, "PBEsol": {"Mg": -0.01, "Na": 0.0, "O": 1.0, "Si": 0.01}}, "isotopes": {"²⁵Mg": {"I": "5/2", "γ/2π_MHz/T": -2.608, "Q_barn": 0.199, "natural_abundance_percent": 10.0, "tests_on_radicals": {"with s-like spin": {"all_electron_a_in_HSE06_MHz": -177, "VASP's_error_percent": {"HSE06": 0, "r²SCAN": -6, "PBEsol": 0}}, "VASP's_error_in_b_in_HSE06_percent": 1}}, "²³Na": {"I": "3/2", "γ/2π_MHz/T": 11.269, "Q_barn": 0.104, "natural_abundance_percent": 100.0, "tests_on_radicals": {"with s-like spin": {"all_electron_a_in_HSE06_MHz": 877, "VASP's_error_percent": {"HSE06": -3, "r²SCAN": -13, "PBEsol": -3}}}}, "¹⁷O": {"I": "5/2", "γ/2π_MHz/T": -5.774, "Q_barn": -0.0256, "natural_abundance_percent": 0.038, "tests_on_radicals": {"with s-like spin": {"all_electron_a_in_HSE06_MHz": -275, "VASP's_error_percent": {"HSE06": 3, "r²SCAN": 15, "PBEsol": 6}}, "with pure p spin": {"all_electron_a_in_HSE06_MHz": -58.8, "VASP's_error_percent": {"HSE06": 5, "r²SCAN": 69, "PBEsol": 19}}, "VASP's_error_in_b_in_HSE06_percent": 2}}, "²⁹Si": {"I": "1/2", "γ/2π_MHz/T": -8.465, "natural_abundance_percent": 4.6832, "tests_on_radicals": {"with s-like spin": {"all_electron_a_in_HSE06_MHz": -416, "VASP's_error_percent": {"HSE06": 1, "r²SCAN": -5, "PBEsol": 2}}, "with pure p spin": {"all_electron_a_in_HSE06_MHz": -145, "VASP's_error_percent": {"HSE06": 3, "r²SCAN": -15, "PBEsol": 8}}, "VASP's_error_in_b_in_HSE06_percent": -1}}}, "about_the_shells": "No symmetry was imposed on the runs. The approximate point group has those of the crystal's operations that keep the nearby atoms within 0.07 Å (0.2 Å in a flexible network, if its bonds match), and the main spins and their couplings within 15%, in HSE06 or on a mesh if one was run. Spins and tensors are averaged over it, since the supercell and its k-point often have less symmetry than the defect. Where they split like nuclei by more than that, the group found is too low. A shell is the nuclei of one element that lie about as far from the defect's middle and whose principal values match within about 5% of the largest, by symmetry or by chance. Its values are their mean, and its place, neighbours and axis are those of one of them. Only the defect's own atoms, those with the most spin and the most strongly coupled are given, and none that lies nearly as close to the defect's image in the next cell. The values are for one frozen structure, whose spin can be gathered on fewer atoms than ESR finds. A real centre that hops or tunnels between like distortions shows their average, and one on another of the host's sites may differ.", "approximate_point_group": "C1", "shells": [{"nucleus": "²⁵Mg", "count": 1, "role": "the defect's own", "place_Å": "-0.66 0.73 -0.96", "from_the_nearest_atom_with_the_most_spin_Å": 1.97, "neighbours": "4 O at 1.82 to 1.97 Å", "spin_on_each_atom": {"HSE06": -0.008, "DD-PBE0": -0.011, "r²SCAN": -0.008, "PBEsol": -0.006}, "spin_in_its_sphere_in_HSE06": {"s": -0.002, "p": -0.002, "d": -0.001}, "isotropic_a_MHz": {"HSE06": 3.78, "DD-PBE0": 4.34, "r²SCAN": 3.46, "PBEsol": 3.24}, "axial_b_MHz": {"HSE06": 0.15, "DD-PBE0": 0.13, "r²SCAN": 0.13, "PBEsol": 0.16}, "principal_values_in_HSE06_MHz": [4.07, 3.76, 3.5], "quadrupole_coupling_eQVzz/h_MHz": {"HSE06": -19.6, "DD-PBE0": -19.7, "r²SCAN": -19.4, "PBEsol": -18.2}, "η_in_HSE06": 0.91}, {"nucleus": "²³Na", "count": 1, "role": "the defect's own", "place_Å": "0.66 -0.73 0.96", "from_the_nearest_atom_with_the_most_spin_Å": 2.46, "neighbours": "6 O at 2.19 to 2.46 Å", "spin_on_each_atom": {"HSE06": -0.003, "DD-PBE0": -0.004, "r²SCAN": -0.003, "PBEsol": -0.003}, "isotropic_a_MHz": {"HSE06": -2.67, "DD-PBE0": -2.92, "r²SCAN": -2.57, "PBEsol": -2.69}, "axial_b_MHz": {"HSE06": 0.62, "DD-PBE0": 0.6, "r²SCAN": 0.57, "PBEsol": 0.6}, "principal_values_in_HSE06_MHz": [-3.59, -2.99, -1.44], "axis_of_b_in_HSE06": "0.05 0.76 -0.65", "quadrupole_coupling_eQVzz/h_MHz": {"HSE06": -5.76, "DD-PBE0": -5.71, "r²SCAN": -5.54, "PBEsol": -5.27}, "η_in_HSE06": 0.4}, {"nucleus": "¹⁷O", "count": 1, "role": "the one with the most spin in HSE06", "place_Å": "1.27 0.38 -1.16", "neighbours": "1 Si at 1.64 Å, 1 Mg at 1.97 Å and 1 Na at 2.46 Å", "spin_on_each_atom": {"HSE06": 0.523, "DD-PBE0": 0.57, "r²SCAN": 0.493, "PBEsol": 0.448}, "spin_in_its_sphere_in_HSE06": {"s": 0.011, "p": 0.438}, "isotropic_a_MHz": {"HSE06": -57.3, "DD-PBE0": -72.5, "r²SCAN": -78.6, "PBEsol": -34.8}, "core's_part_of_a_in_HSE06_MHz": 70.0, "axial_b_MHz": {"HSE06": -83.4, "DD-PBE0": -91.5, "r²SCAN": -78.6, "PBEsol": -68.9}, "principal_values_in_HSE06_MHz": [-224, 26.5, 25.6], "axis_of_b_in_HSE06": "-0.09 0.78 0.62", "quadrupole_coupling_eQVzz/h_MHz": {"HSE06": -8.01, "DD-PBE0": -9.09, "r²SCAN": -7.27, "PBEsol": -6.15}, "η_in_HSE06": 0.67}, {"nucleus": "¹⁷O", "count": 1, "place_Å": "0.20 1.61 0.52", "from_the_nearest_atom_with_the_most_spin_Å": 2.34, "neighbours": "1 Si at 1.61 Å, 1 Mg at 1.92 Å and 1 Na at 2.43 Å", "spin_on_each_atom": {"HSE06": 0.43, "DD-PBE0": 0.411, "r²SCAN": 0.423, "PBEsol": 0.398}, "spin_in_its_sphere_in_HSE06": {"s": 0.009, "p": 0.362}, "isotropic_a_MHz": {"HSE06": -51.0, "DD-PBE0": -64.1, "r²SCAN": -67.4, "PBEsol": -29.2}, "core's_part_of_a_in_HSE06_MHz": 57.9, "axial_b_MHz": {"HSE06": -69.3, "DD-PBE0": -67.8, "r²SCAN": -67.6, "PBEsol": -61.1}, "principal_values_in_HSE06_MHz": [-190, 18.8, 17.6], "axis_of_b_in_HSE06": "0.72 -0.24 -0.65", "quadrupole_coupling_eQVzz/h_MHz": {"HSE06": -6.44, "DD-PBE0": -6.27, "r²SCAN": -6.12, "PBEsol": -5.39}, "η_in_HSE06": 0.82}, {"nucleus": "²⁹Si", "count": 1, "place_Å": "2.18 1.01 -2.37", "from_the_nearest_atom_with_the_most_spin_Å": 1.64, "neighbours": "4 O at 1.60 to 1.64 Å", "spin_on_each_atom": {"HSE06": 0.0, "DD-PBE0": -0.001, "r²SCAN": -0.001, "PBEsol": 0.002}, "spin_in_its_sphere_in_HSE06": {"s": -0.002, "p": -0.003, "d": 0.003}, "isotropic_a_MHz": {"HSE06": 19.4, "DD-PBE0": 22.7, "r²SCAN": 20.4, "PBEsol": 16.3}, "axial_b_MHz": {"HSE06": -1.43, "DD-PBE0": -1.47, "r²SCAN": -1.26, "PBEsol": -1.28}, "principal_values_in_HSE06_MHz": [20.9, 20.8, 16.6], "axis_of_b_in_HSE06": "0.49 0.71 -0.51"}, {"nucleus": "¹⁷O", "count": 1, "place_Å": "2.20 -0.10 -3.54", "from_the_nearest_atom_with_the_most_spin_Å": 2.6, "neighbours": "2 Si at 1.62 Å", "spin_on_each_atom": {"HSE06": 0.031, "DD-PBE0": 0.025, "r²SCAN": 0.042, "PBEsol": 0.049}, "spin_in_its_sphere_in_HSE06": {"s": 0.001, "p": 0.028}, "isotropic_a_MHz": {"HSE06": -8.83, "DD-PBE0": -9.5, "r²SCAN": -11.2, "PBEsol": -7.53}, "core's_part_of_a_in_HSE06_MHz": 4.6, "axial_b_MHz": {"HSE06": -5.86, "DD-PBE0": -4.94, "r²SCAN": -7.56, "PBEsol": -8.24}, "principal_values_in_HSE06_MHz": [-20.5, -3.0, -2.93], "axis_of_b_in_HSE06": "-0.41 -0.30 0.86", "quadrupole_coupling_eQVzz/h_MHz": {"HSE06": -5.27, "DD-PBE0": -5.43, "r²SCAN": -4.92, "PBEsol": -4.82}, "η_in_HSE06": 0.08}, {"nucleus": "²⁹Si", "count": 1, "place_Å": "0.87 2.95 1.13", "from_the_nearest_atom_with_the_most_spin_Å": 3.47, "neighbours": "4 O at 1.60 to 1.62 Å", "spin_on_each_atom": {"HSE06": 0.003, "DD-PBE0": 0.001, "r²SCAN": 0.002, "PBEsol": 0.004}, "spin_in_its_sphere_in_HSE06": {"s": -0.002, "p": -0.002, "d": 0.004}, "isotropic_a_MHz": {"HSE06": 16.2, "DD-PBE0": 17.5, "r²SCAN": 17.6, "PBEsol": 14.3}, "axial_b_MHz": {"HSE06": -1.03, "DD-PBE0": -0.99, "r²SCAN": -0.92, "PBEsol": -0.92}, "principal_values_in_HSE06_MHz": [17.8, 16.7, 14.2], "axis_of_b_in_HSE06": "0.76 0.65 -0.01"}, {"nucleus": "¹⁷O", "count": 1, "place_Å": "-0.29 3.89 1.75", "from_the_nearest_atom_with_the_most_spin_Å": 4.82, "neighbours": "2 Si at 1.62 Å", "spin_on_each_atom": {"HSE06": 0.012, "DD-PBE0": 0.009, "r²SCAN": 0.017, "PBEsol": 0.021}, "spin_in_its_sphere_in_HSE06": {"s": 0.001, "p": 0.011}, "isotropic_a_MHz": {"HSE06": -8.2, "DD-PBE0": -6.98, "r²SCAN": -10.3, "PBEsol": -9.34}, "core's_part_of_a_in_HSE06_MHz": 1.64, "axial_b_MHz": {"HSE06": -2.31, "DD-PBE0": -1.8, "r²SCAN": -3.01, "PBEsol": -3.39}, "principal_values_in_HSE06_MHz": [-12.8, -5.98, -5.8], "axis_of_b_in_HSE06": "0.27 0.94 0.20", "quadrupole_coupling_eQVzz/h_MHz": {"HSE06": -5.31, "DD-PBE0": -5.41, "r²SCAN": -5.03, "PBEsol": -4.96}, "η_in_HSE06": 0.26}], "agreement_between_methods": {"about": "Each is against HSE06. The overlap is 1 − Σ|s − s′|/Σ(|s| + |s′|) over all atoms, and is 1 where their spins are the same. The counts and the mean are over the shells above that have a principal value of 5 MHz or more in HSE06, and the mean is of the changes' sizes, in the principal value whose axis lies nearest to that of HSE06's largest.", "DD-PBE0": {"overlap_of_the_atoms'_spins": 0.95, "shells_with_the_same_sign_of_a": "6 of 6", "same_strongest_shell": true, "mean_change_in_the_largest_principal_value_percent": 11}, "r²SCAN": {"overlap_of_the_atoms'_spins": 0.96, "shells_with_the_same_sign_of_a": "6 of 6", "same_strongest_shell": true, "mean_change_in_the_largest_principal_value_percent": 13}, "PBEsol": {"overlap_of_the_atoms'_spins": 0.9, "shells_with_the_same_sign_of_a": "6 of 6", "same_strongest_shell": true, "mean_change_in_the_largest_principal_value_percent": 18}}, "host_crystal": {"space_group": "P3_221", "primitive_cell_Å": ["4.9192 0.0000 0.0000", "-2.4596 4.2602 0.0000", "0.0000 0.0000 5.4160"], "supercell_matrix": [[-2, 1, 0], [-2, -3, 0], [2, 1, 2]], "nearest_image_Å": 13}, "run_times": ["a rough start in PBEsol or PBEsol+U, an HSE06 relaxation, and the couplings in HSE06 and then in the three other methods, in VASP (145 atoms): 4,833 s on 16 vCPUs (AMD EPYC)."]}